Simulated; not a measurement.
{"material": "amorphous As₂₂Se₇₈", "family": "infrared chalcogenide glasses", "design": {"base": "Se", "second": "As", "second_percent": 22, "third": null, "third_percent": 0, "fourth": null, "fourth_percent": 0}, "nominal_atomic_percent": {"As": 22.0, "Se": 78.0}, "method": "One cell of this glass, which learned potentials quenched from the melt and DFT then relaxed. One cell's values scatter about the glass's. The melts were cooled under a load, which was chosen to bring six trial glasses near their measured densities. So fast a quench leaves more disorder than a real glass has, and the composition may really crystallise or unmix. VASP then calculated the cells in r²SCAN+rVV10 at one k-point, without spin. A cell counts as relaxed if no force is over 0.15 eV/Å. A learned potential proposes how the ions follow a strain or a field, and directions in which it slides are pinned. That can leave one cell's modulus a fifth too high. The moduli are Voigt's averages, an upper bound. Neighbours are counted within 0.4 Å of the sum of their covalent radii but not across four-membered rings, and their means are over the atoms. The mean bond length averages each kind of bond's median. The formation energy is from the elements' crystals and molecules, whose runs had their own cutoff and k-meshes, with no correction. The electrons' responses are plain r²SCAN's. The spectrum is of independent electrons on a finer mesh, with the empty bands raised by HSE06's shift. Tauc's line is fitted where α is 100,000 to 400,000 per cm. The index is at 1550 nm, from that spectrum alone. The index leaves out the defects' absorption, below the Tauc gap or under 0.25 eV in r²SCAN. A nearly gapless cell's index can be a fifth from the others'.", "check_against_measurements": {"summary": "Against measurements on chalcogenide films and glasses, this method's mean error, and its root-mean-square error in a change, were: density 3% low and 4% (32 cases, and 1 with no value); Young's modulus 14% low and 20% (32 cases); index 7% high and 11% (18 cases); dielectric constant κ 4% high and 24% (8 cases, and 2 with no value); Tauc gap 22% low and 29% (27 cases). Over amorphous materials of all sorts, they were 1% high and 2% for 50 bond lengths, and 1% high and 13% for 53 coordination numbers. Between like materials the Tauc gap did no better than predicting no change. There were too few cases to judge dielectric constant κ. No formation energy or thermal conductivity was compared.", "properties": {"density": {"bar": "met", "least_change_taken_as_resolved": "10%"}, "Young's modulus": {"bar": "missed, with an error in a change of 20%, against a bar of 13% and 44% for predicting no change", "least_change_taken_as_resolved": "22%"}, "refractive index": {"bar": "missed, with an error in a change of 11%, against a bar of 3.5% and 22% for predicting no change", "least_change_taken_as_resolved": "13%"}, "mean bond length": {"bar": "missed, with an error in a change of 2.7% among films, against a bar of 2% and 22% for predicting no change", "least_change_taken_as_resolved": "4%"}, "mean coordination number": {"bar": "missed, with an error in a change of 13% (15% among films), against a bar of 10% and 69% for predicting no change", "least_change_taken_as_resolved": "17%"}}, "failed": {"Tauc gap, between like materials": "an error in a change of 29%, against a bar of 9% and 24% for predicting no change"}}, "atoms_in_the_cell": {"As": 22, "Se": 78}, "density_g_per_cm3": 4.299, "youngs_modulus_gpa": 12.746, "mean_coordination": 2.22, "mean_bond_length_angstrom": 2.402, "formation_energy_ev_per_atom": 0.033, "static_dielectric_constant": 9.577, "refractive_index": 2.769, "tauc_gap_ev": 1.536, "bulk_modulus_gpa": 10.591, "shear_modulus_gpa": 4.905, "electronic_dielectric_constant": 7.352, "hse06_gap_between_levels_at_gamma_ev": 1.482, "failures": [], "structure_from_the_learned_potential": {"cubic_cell_side_angstrom": 14.389, "positions_angstrom": {"As": [[0.112, 6.625, 8.53], [12.709, 10.053, 8.503], [1.02, 12.73, 14.288], [5.447, 3.727, 4.186], [6.342, 11.872, 3.248], [2.682, 2.331, 1.959], [11.017, 4.018, 13.984], [6.581, 0.624, 4.925], [8.54, 5.858, 6.118], [5.277, 6.296, 9.529], [12.018, 13.074, 4.707], [7.604, 14.302, 7.336], [0.101, 3.654, 12.552], [8.188, 5.171, 2.023], [13.696, 1.917, 1.633], [9.689, 11.762, 13.381], [11.802, 6.16, 4.583], [2.111, 9.719, 0.869], [4.461, 3.727, 8.067], [13.564, 3.376, 8.685], [13.617, 2.124, 4.871], [13.06, 8.244, 11.505]], "Se": [[11.263, 2.748, 8.798], [11.622, 9.391, 4.271], [2.746, 3.536, 9.851], [0.126, 8.776, 7.517], [7.673, 2.731, 4.5], [0.318, 13.224, 2.214], [3.079, 0.688, 0.189], [7.702, 11.354, 10.562], [10.809, 6.105, 6.786], [5.009, 2.021, 2.527], [10.238, 7.634, 3.507], [2.835, 11.714, 11.535], [5.672, 7.658, 6.108], [6.272, 10.33, 14.01], [4.506, 1.753, 6.849], [0.68, 6.991, 10.85], [10.353, 11.938, 6.094], [13.599, 4.019, 6.345], [0.253, 1.181, 8.831], [1.658, 13.989, 5.31], [0.152, 10.415, 14.073], [11.873, 12.815, 13.403], [13.064, 4.272, 2.029], [12.473, 4.949, 12.281], [3.127, 8.438, 13.482], [4.259, 12.872, 6.496], [2.241, 10.132, 9.931], [3.089, 10.88, 6.213], [5.867, 5.521, 2.569], [7.518, 10.545, 1.562], [6.785, 5.028, 10.864], [7.657, 7.708, 7.36], [2.974, 4.786, 6.47], [10.508, 6.383, 14.32], [0.781, 4.959, 0.137], [11.432, 1.028, 1.859], [3.037, 13.643, 10.181], [8.875, 3.343, 13.05], [2.421, 6.777, 7.548], [13.786, 11.542, 5.389], [7.497, 10.458, 4.801], [5.149, 8.263, 0.192], [12.911, 14.281, 9.84], [5.512, 8.399, 10.71], [3.206, 1.878, 12.504], [8.779, 4.983, 9.633], [12.992, 9.778, 2.382], [10.033, 9.54, 12.475], [9.07, 13.035, 11.449], [6.26, 12.323, 7.771], [5.264, 14.202, 10.203], [3.628, 5.389, 11.061], [0.894, 7.302, 4.146], [11.707, 1.646, 10.816], [14.085, 7.68, 2.165], [1.557, 1.905, 5.563], [7.805, 1.183, 9.222], [8.292, 2.941, 0.888], [13.558, 10.538, 10.693], [14.005, 12.025, 7.656], [6.551, 8.419, 4.062], [3.193, 11.87, 0.46], [3.16, 7.942, 3.826], [4.414, 9.663, 9.084], [7.953, 13.703, 3.428], [5.379, 1.639, 11.889], [2.979, 4.437, 0.777], [12.233, 0.602, 6.119], [9.464, 9.79, 10.198], [8.041, 4.01, 7.606], [3.088, 10.274, 3.871], [13.643, 1.659, 13.592], [11.136, 4.07, 3.543], [8.174, 6.526, 0.078], [11.806, 13.151, 1.354], [2.52, 13.465, 3.196], [9.797, 13.45, 7.769], [11.666, 7.573, 9.75]]}}, "structure_relaxed_by_dft": {"cubic_cell_side_angstrom": 14.448, "positions_angstrom": {"As": [[13.636, 6.726, 9.23], [12.797, 10.236, 8.511], [0.922, 12.88, 14.25], [5.295, 3.578, 3.921], [6.526, 11.706, 3.213], [2.587, 2.386, 1.825], [11.012, 4.112, 14.053], [6.543, 0.479, 4.762], [8.723, 5.869, 6.2], [5.712, 6.212, 9.56], [12.139, 13.026, 4.814], [7.511, 14.365, 7.163], [0.1, 3.588, 12.856], [8.095, 5.167, 1.892], [13.496, 2.013, 1.867], [9.74, 12.125, 13.391], [11.812, 6.357, 4.562], [2.161, 9.947, 0.819], [4.713, 3.849, 7.34], [14.131, 3.323, 8.568], [13.488, 2.064, 4.848], [12.932, 8.756, 11.851]], "Se": [[11.824, 2.948, 9.052], [11.668, 9.479, 4.302], [3.768, 3.157, 9.49], [14.251, 8.434, 7.653], [7.527, 2.645, 4.349], [0.366, 13.41, 2.139], [2.469, 1.361, 14.063], [7.582, 12.005, 10.678], [10.913, 6.613, 6.81], [4.89, 1.852, 2.296], [10.279, 7.801, 3.407], [3.061, 11.156, 11.58], [5.641, 7.619, 6.062], [6.21, 10.343, 14.012], [4.423, 1.723, 6.487], [0.447, 7.418, 11.173], [10.497, 11.974, 6.314], [13.097, 3.865, 6.361], [0.546, 1.089, 9.034], [1.622, 14.154, 5.208], [0.106, 10.548, 14.174], [12.0, 12.961, 13.543], [12.844, 4.361, 2.254], [12.608, 4.999, 12.447], [3.07, 8.436, 13.617], [4.189, 12.836, 6.553], [3.203, 9.922, 9.578], [3.13, 10.823, 6.223], [5.737, 5.423, 2.376], [7.608, 10.434, 1.413], [6.934, 4.644, 10.914], [7.601, 7.614, 7.405], [2.432, 4.842, 6.859], [10.395, 6.501, 14.141], [0.638, 4.938, 0.397], [11.248, 1.004, 1.923], [2.617, 13.354, 10.871], [8.945, 3.175, 13.104], [2.378, 6.533, 8.398], [13.95, 11.493, 5.443], [7.768, 10.212, 4.636], [5.078, 8.34, 0.333], [13.108, 14.367, 9.814], [6.014, 8.036, 11.031], [4.334, 2.308, 12.948], [8.965, 4.798, 9.749], [13.06, 9.973, 2.455], [9.832, 9.876, 12.358], [9.176, 13.51, 11.515], [6.433, 12.232, 7.292], [4.714, 14.26, 10.264], [3.488, 5.249, 10.441], [0.857, 7.344, 4.07], [12.11, 1.683, 11.02], [14.209, 7.911, 2.078], [1.421, 2.023, 5.329], [7.34, 1.16, 9.047], [8.364, 2.885, 0.903], [13.508, 10.836, 10.735], [14.279, 11.962, 7.71], [6.629, 8.233, 4.012], [3.175, 12.132, 0.179], [3.122, 7.982, 3.798], [5.533, 9.697, 9.419], [8.075, 13.574, 3.379], [5.648, 0.511, 12.338], [2.906, 4.665, 0.989], [12.487, 0.419, 6.275], [9.188, 10.386, 10.149], [8.43, 3.931, 7.62], [3.046, 10.329, 3.849], [13.287, 1.81, 13.867], [10.932, 4.228, 3.769], [8.05, 6.456, 14.338], [11.836, 13.217, 1.451], [2.561, 13.554, 3.144], [9.73, 13.619, 7.761], [11.579, 7.735, 10.132]]}}, "run_times": ["melt and quench on a learned NEP in LAMMPS, and an anneal on PET-MAD-S 1.6, 6 runs (100 atoms): 903 to 1,246 s each on 4 vCPUs (AMD EPYC).", "r²SCAN+rVV10 relaxation in VASP, 6 runs (100 atoms): 630 to 1,964 s each on 16 vCPUs (AMD EPYC, Intel Xeon).", "r²SCAN response to a field in VASP, 4 runs (100 atoms): 1,509 to 1,774 s each on 16 vCPUs (AMD EPYC).", "r²SCAN+rVV10 force constants in VASP, 4 runs (100 atoms): 351 to 627 s each on 16 vCPUs (AMD EPYC, Intel Xeon).", "r²SCAN+rVV10 elastic constants in VASP, 6 runs (100 atoms): 636 to 1,133 s each on 16 vCPUs (AMD EPYC).", "HSE06 levels in VASP, 4 runs (100 atoms): 142 to 315 s each on 16 vCPUs (AMD EPYC, Intel Xeon).", "r²SCAN optical spectrum in VASP, 4 runs (100 atoms): 361 to 543 s each on 16 vCPUs (AMD EPYC, Intel Xeon)."]}